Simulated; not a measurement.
{"formula": "LaNi2GeN", "space_group": "Cmcm", "property": "relaxed structure and formation energy", "method": {"name": "r²SCAN", "program": "dft", "known_error": "On compounds other than oxides and halides in our tests, it missed measured formation enthalpies by 0.06 eV per atom and volumes by 1.6% on average. Its competing phases and elements may have used any of our builds. Put on one zero, their energies agreed within 0.13 meV per atom in nine of ten, but about one magnetic run in fifty ended in another state."}, "notes": ["A learned potential took the relaxation's first steps, and DFT finished it. No distortion of lower symmetry was looked for, except any that an order of spins or orbitals brings, so the crystal may be unstable against one.", "The hull is built from a list of measured and predicted phases of these elements, in the same method. Most of those were relaxed by a learned potential and then loosely by DFT, which in a few left the potential's cell as it was.", "In our tests the cohesive energies of 22 transition metals missed by 0.4 eV per atom on average, and a compound carries its elements' errors in proportion.", "The states at the Fermi level are averaged over about 0.1 eV.", "Our list of phases has no other structure of this formula, so none was compared."], "values": {"formation_energy_eV_per_atom": -0.75, "energy_above_hull_meV_per_atom": 45, "cohesive_energy_eV_per_atom": 5.13, "band_gap_eV": 0.0, "states_at_fermi_level_per_eV_per_atom": 0.49, "unenhanced_sommerfeld_coefficient_mJ_per_K2_per_mol_of_atoms": 1.15, "density_g_per_cm3": 7.8, "volume_Å3_per_atom": 14.6, "magnetic_order": "none", "dimensions_of_bonding": 3, "is_polar": false, "nearest_neighbours_Å": {"Ni–N": 1.93, "Ni–Ge": 2.41, "La–N": 2.58}, "neighbours": {"La": "4 N at 2.58 Å, 3 Ge (1 at 3.07 and 2 at 3.19 Å), 10 Ni (4 at 3.16, 4 at 3.28 and 2 at 3.61 Å) and 4 La (2 at 3.61 and 2 at 3.68 Å)", "Ni": "1 N at 1.93 Å, 3 Ge (2 at 2.41 and 1 at 2.42 Å), 3 Ni (2 at 2.74 and 1 at 2.75 Å) and 4 La (2 at 3.16 and 2 at 3.28 Å)", "Ge": "6 Ni (4 at 2.41 and 2 at 2.42 Å) and 3 La (1 at 3.07 and 2 at 3.19 Å)", "N": "2 Ni at 1.93 Å (180° apart) and 4 La at 2.58 Å [NNi₂La₄ octahedron]"}, "shortest_distances_of_other_pairs_Å": {"Ge–Ge": 3.68}, "lowest_mixture_of_other_formulas": [{"formula": "LaNiGeN", "space_group": "P4/nmm", "share_of_atoms": 0.48, "formation_energy_eV_per_atom": -0.973, "structure_is_from": "Alexandria"}, {"formula": "Ni3Ge", "space_group": "Pm-3m", "share_of_atoms": 0.32, "formation_energy_eV_per_atom": -0.244, "structure_is_from": "the Materials Project"}, {"formula": "La2NiN2", "space_group": "I4/mmm", "share_of_atoms": 0.2, "formation_energy_eV_per_atom": -1.252, "structure_is_from": "Alexandria"}], "energy_above_that_mixture_meV_per_atom": 45}, "structure": {"cell": {"a": 3.677, "b": 11.357, "c": 6.99}, "sites": [["La", "4c", 0, 0.4607, 0.25], ["Ni", "8f", 0, 0.1669, 0.0532], ["Ge", "4c", 0, 0.731, 0.25], ["N", "4a", 0, 0, 0]], "relaxed_in": "r²SCAN", "before_relaxation": {"source": "a calculated one from the Alexandria database", "space_group": "Cmcm", "cell": {"a": 3.682, "b": 11.418, "c": 7.048}, "sites": [["La", "4c", 0, 0.4619, 0.25], ["Ni", "8f", 0, 0.1659, 0.0519], ["Ge", "4c", 0, 0.7317, 0.25], ["N", "4a", 0, 0, 0]]}}, "notes_on_the_results": {"notes": ["Through its 4 N, La shares edges with 4 La, and corners with 4 La (La–N–La 180°). That count leaves out Ni and Ge.", "The formation energy is relative to double hcp La, ferromagnetic fcc Ni, diamond Ge and N₂ molecules.", "No lower state came from starting with parallel or opposed spins."]}, "run_times": {"relaxation_and_ground_state": ["The learned potential PET-OMat, first guess at the structure, which DFT may not use (10 atoms): 8 s on 4 vCPUs (AMD EPYC).", "r²SCAN single point, 9 runs (10 atoms): from 13 s (300 k-points, light settings) to 33 s (240 k-points, spin-polarised, light settings) on 4 vCPUs (AMD EPYC), summing to 3.4 min.", "r²SCAN single point, 3 runs (spin-polarised, light settings): from 10 s (10 atoms, 240 k-points) to 21 s (20 atoms, 150 k-points) on 16 vCPUs (AMD EPYC), summing to 45 s.", "r²SCAN relaxation, 2 runs (10 atoms): 13 s (300 k-points, 6 steps) and 13 s (600 k-points, 4 steps) on 16 vCPUs (AMD EPYC).", "r²SCAN single point with band energies (10 atoms, 324 k-points, bands at 264 k-points): 12 s on 16 vCPUs (AMD EPYC).", "Together these used 36 vCPU-minutes."]}}